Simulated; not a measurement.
{"formula": "Ti4PN2", "space_group": "Cmcm", "property": "orbital make-up of the electronic states", "method": {"name": "r²SCAN, with Löwdin's projections of the states", "program": "our DFT code", "known_error": "In our tests on 61 crystals, our DFT code and VASP agreed within 0.05 eV on a centre and 1 point on a share nine times in ten, but another choice of orbitals often changes a share by 10 to 60% of itself, and typically moves a centre by 0.1 eV, or by 0.3 for an early metal's d and 0.7 for a metal's p."}, "notes": ["Our DFT code projects the states on free atoms' orbitals, made orthogonal by Löwdin's method, and our own script averages over energy, so counts and shares are approximate.", "A shell's centre is the mean energy of the middle 80% of its filled states, over all its element's atoms, and its marks are the means around their 10% and 90% points. Its count includes its share of the bonds, so a formally empty shell has one too.", "What a shell has below the lowest energy that is counted, as in the 2s bands of N, O and F, is left out, so its count can be short.", "Energies are from the Fermi level, and states are counted down to −12 eV. A shell may have gaps between its marks, so its centre is a mean and needn't be a level. Weight in a distant band can pull a mark far out, and the centre too.", "Densities of states are of both spins, and are converged to about 5%, except beside narrow peaks and in dips. Those at the Fermi level are averaged over about 0.1 eV, so beside a steep edge they take in its tail.", "The rest of the states lies in shells that aren't named, such as most elements' outer s, or in no orbital, as between the atoms. Most metals' empty p shells aren't projected on, so their neighbours' counts and shares take in part of that weight."], "values": {"filled_shells": {"Ti 3d": {"electrons_per_atom": 2.8, "centre_eV": -2.75, "lower_mark_eV": -6.1, "upper_mark_eV": -0.3}, "P 3p": {"electrons_per_atom": 3.8, "centre_eV": -4.64, "lower_mark_eV": -6.5, "upper_mark_eV": -3.0}, "N 2p": {"electrons_per_atom": 4.2, "centre_eV": -5.35, "lower_mark_eV": -6.7, "upper_mark_eV": -4.1}}, "states_at_the_fermi_level_per_eV_per_atom": 0.6, "mean_states_per_eV_per_atom_in_ranges_from_the_fermi_level": {"−1.5 to 0 eV": 0.48, "−0.3 to 0 eV": 0.59, "0 to 0.3 eV": 0.43, "0 to 1.5 eV": 0.63}, "shares_at_the_fermi_level_percent": {"Ti 3d": 89, "N 2p": 4, "P 3p": 2, "the rest": 5}, "states_at_the_fermi_level_per_eV_per_atom_of_its_element": {"Ti 3d": 0.93, "P 3p": 0.078, "N 2p": 0.076}}, "structure": {"cell": {"a": 3.172, "b": 9.975, "c": 10.451}, "sites": [["Ti", "4a", 0, 0, 0], ["Ti", "4c", 0, 0.424, 0.25], ["Ti", "8f", 0, 0.2679, 0.609], ["P", "4c", 0, 0.1073, 0.25], ["N", "8f", 0, 0.3638, 0.0626]], "relaxed_in": "r²SCAN", "starting_structure": "a calculated one from the Alexandria database"}, "ground_state": {"method": "r²SCAN", "program": "our DFT code", "energy_above_hull_meV_per_atom": 61, "magnetic_order": "none"}, "notes_on_the_results": {"notes": ["Within 1.5 eV of the Fermi level the density of states, per eV and atom and averaged over about 0.1 eV, is highest (0.90) at the upper end of that range. Within 1.5 eV of the Fermi level it is lowest (0.29) at −0.50 eV."]}, "run_times": {"this_property": ["Our DFT code, r²SCAN single point with density of states (14 atoms, 576 k-points, 3,388-point k-mesh for the density of states): 34 s on 16 vCPUs (AMD EPYC)."]}}